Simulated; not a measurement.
{"material": "P6/mmm CoSn(0001) on P6₃/mmc Ti₃SiC₂(0001)", "family": "joints between two conductors", "design": {"substrate": "Ti3SiC2", "film": "CoSn", "fit": 1}, "method": "One abrupt interface between two stoichiometric slabs in vacuum, at 0 K, with the film strained to the substrate. Indices are on the axes of each space group's standard setting. Each crystal was relaxed beforehand in r²SCAN+rVV10 in VASP. The learned potential PET-MAD ranked its faces and endings, and with D3 chose the arrangement, and but for magnetic metals and some other magnets set the film's thinning and inner displacements and each slab's far face, which DFT holds as they are. r²SCAN+rVV10 in our DFT code (PAW, 480 eV, dipole correction) relaxed up to 6 Å on each side of the interface, and the same atoms of each slab alone, for up to three pairs of endings. The values are those of the pair with the highest work of separation less the cost of its two cuts, which is the potential's less what the bare slabs gain in DFT.", "check_against_measurements": {"summary": "The works were compared with published values for 30 pairs. The 6 pairs of solid elements, whose values rest on estimated surface energies, were 0.27 J/m² off (root mean square), but the 24 of a metal on a carbide, nitride or boride, mostly measured as liquid drops and then raised by 28% (the median by which the solid metals' calculated surface energies exceed their liquids' measured surface tensions), were 1.3 J/m² too high on average, and their differences hardly beat predicting none (1.15 against 1.26 J/m²). The work functions of 41 faces, nearly all of elements, were 0.31 eV off, and 0.11 eV too low on average. Works between other compounds, and the distance, are unchecked. About a fifth of the library was added after this comparison: most of its magnets, ordered alloys and semimetals, every crystal of over 24 atoms, and those with Pr, Nd or a noble gas.", "properties": {"work of separation": {"bar": "missed, with an error in a change of 1.18 J/m², against a bar of 0.45 and 1.44 for predicting no change", "least_change_taken_as_resolved": "1.45 J/m²"}, "contact potential": {"bar": "missed, with an error in a change of 0.41 eV, against a bar of 0.30 and 0.82 for predicting no change", "least_change_taken_as_resolved": "0.45 eV"}}}, "warnings": ["CoSn is taken to have no magnetic order, and so has no spin here, whether or not r²SCAN would give it a moment.", "Nothing tests how far the two crystals would react in time, or whether this interface could be grown. Other faces, endings or oxygen contents can give very different values."], "caution": "Some of these results are doubtful; see the notes after them.", "substrate": {"formula": "Ti3SiC2", "space_group": "P6_3/mmc", "lattice_lengths_A": [3.066, 3.066, 17.651], "face": "(0001)", "cells_in_the_ending": 1, "outer_planes_before_relaxing": "Si, Ti at 2.0 Å", "on_the_relaxed_bare_face": "each element's outermost atom lies at a depth of 0.0 Å for Si, 2.2 Å for Ti and 3.4 Å for C", "bare_work_function_eV": 5.0}, "film": {"formula": "CoSn", "space_group": "P6/mmm", "lattice_lengths_A": [5.231, 5.231, 4.174], "face": "(0001)", "cells_in_the_ending": 1, "outer_planes_before_relaxing": "Co₃Sn, Sn₂ at 2.1 Å", "on_the_relaxed_bare_face": "each element's outermost atom lies at a depth of 0.0 Å for Sn and 0.3 Å for Co", "note": "The lattice lengths are the unstrained crystal's, and the bare levels the strained film's.", "bare_work_function_eV": 4.75}, "fit": "1 cell of CoSn(0001) on 3 of Ti₃SiC₂(0001), with [2-1-10] along [1-100], in 24.4 Å² and 54 atoms; the film is strained by +1.5% and +1.5% in the plane and −0.8% along its normal", "values": {"work_of_separation_J_per_m2": 4.81, "shortest_distance_across_A": 2.21, "contact_potential_eV": -0.25}, "standard_errors": {"work_of_separation_J_per_m2": 0.04, "contact_potential_eV": 0.08, "shortest_distance_across_A": 0.14}, "definitions": {"work_of_separation_J_per_m2": "The energy to part the interface into two relaxed slabs, with the film still strained.", "shortest_distance_across_A": "The shortest distance between an atom of the substrate and one of the film.", "contact_potential_eV": "The film's work function less the substrate's, on the bare faces that join.", "standard_errors": "Rough allowances for tied endings, a field in a slab, charge in r²SCAN's bands or a semimetal's gap on the k-mesh. They aren't statistical, and leave out the method's own error."}, "search": ["the learned potential PET-MAD, with D3's dispersion, relaxed 48 placings of 6 pairs of endings, and has a work of separation of 4.94 J/m² for this one", "Ti₃SiC₂ ends, before relaxing and in one cell of its face, in Si, Ti at 2.0 Å", "CoSn ends, before relaxing and in one cell of its face, in Co₃Sn, Sn₂ at 2.1 Å"], "other_endings": ["in the same DFT with Ti₃SiC₂ ending in Ti, C at 1.1 Å, Ti at 2.4 Å, which ranks 0.13 J/m² behind: contact potential −0.08 eV and work of separation 4.73 J/m², with a bare work function of 4.83 eV for Ti₃SiC₂ and Co–Ti nearest across (its joined cell's furthest atom, of Sn, moved 0.69 Å)", "another pair of endings ties with the first, in this ranking or in the potential's alone, so its values could have come first"], "bonding": "shortest distance across 2.21 Å (Co–Si, the film's atom first); contacts within 1.17 times their covalent radii and 0.7 Å of both atoms' shortest: Co–Si 32.8 per nm² at 2.21–2.74 Å, Sn–Si 4.1 per nm² at 2.73 Å", "structure": {"cell_A": [[0.0, 5.311, 0.0], [-4.599, -2.655, 0.0], [0.0, 0.0, 40.96]], "symbols": "Ti C Ti C Ti Si Ti C Ti C Ti Si Ti C Ti C Ti Si Ti C Ti C Ti Si Ti C Ti C Ti Si Ti C Ti C Ti Si Sn Sn Co Co Co Sn Sn Sn Co Co Co Sn Sn Sn Co Co Co Sn", "substrate_atoms": 36, "positions_from_the_learned_potential_A": [[-1.54, 0.88, 6.6], [-3.07, 1.77, 7.64], [-3.07, 0.0, 8.96], [-1.53, 0.88, 10.23], [-3.07, 1.77, 11.33], [-3.07, 0.0, 13.35], [-3.07, 1.77, 15.38], [-1.53, 0.89, 16.49], [-3.06, 0.0, 17.77], [-3.05, 1.76, 19.04], [-1.57, 0.9, 20.23], [-3.58, -0.25, 22.25], [-3.07, -1.77, 6.6], [-0.0, 1.77, 7.64], [-0.0, 0.0, 8.96], [-3.07, 3.54, 10.23], [-4.6, -0.89, 11.33], [0.0, 0.0, 13.35], [-4.6, -0.89, 15.38], [-3.07, -1.77, 16.49], [-0.01, 0.01, 17.78], [-0.03, 1.75, 19.06], [-3.04, 3.55, 20.11], [-3.82, 2.26, 22.18], [-0.0, 3.54, 6.6], [-1.53, 4.42, 7.64], [-1.54, 2.66, 8.96], [-4.6, 0.88, 10.23], [-1.53, 4.43, 11.33], [-1.53, 2.66, 13.35], [-1.53, 4.43, 15.38], [0.0, 3.54, 16.49], [-1.53, 2.65, 17.77], [-1.53, -0.85, 19.05], [-0.01, 3.53, 20.11], [-1.48, 2.92, 22.2], [-3.54, -0.21, 34.36], [-2.01, 2.45, 34.36], [-0.48, 2.45, 32.25], [-2.78, 1.12, 32.25], [-2.78, -1.54, 32.25], [-0.48, -0.21, 32.27], [-3.54, -0.21, 30.18], [-2.01, 2.45, 30.18], [-0.48, 2.45, 28.13], [-2.78, 1.12, 28.13], [-2.78, -1.54, 28.12], [-0.48, -0.21, 27.97], [-3.51, -0.2, 26.07], [-2.04, 2.44, 26.08], [-0.45, 2.44, 24.1], [-2.72, 1.13, 23.83], [-2.84, -1.61, 23.86], [-0.57, -0.21, 24.54]], "relaxed_positions_A": [[-1.54, 0.88, 6.6], [-3.07, 1.77, 7.64], [-3.07, 0.0, 8.96], [-1.53, 0.88, 10.23], [-3.07, 1.77, 11.33], [-3.07, 0.0, 13.35], [-3.07, 1.77, 15.38], [-1.53, 0.89, 16.49], [-3.07, 0.0, 17.76], [-3.05, 1.76, 19.04], [-1.55, 0.9, 20.21], [-3.57, -0.24, 22.26], [-3.07, -1.77, 6.6], [-0.0, 1.77, 7.64], [-0.0, 0.0, 8.96], [-3.07, 3.54, 10.23], [-4.6, -0.89, 11.33], [0.0, 0.0, 13.35], [-4.6, -0.89, 15.38], [-3.07, -1.77, 16.49], [-0.0, 0.0, 17.77], [-0.03, 1.75, 19.05], [-3.04, 3.55, 20.11], [-3.82, 2.27, 22.19], [-0.0, 3.54, 6.6], [-1.53, 4.42, 7.64], [-1.54, 2.66, 8.96], [-4.6, 0.88, 10.23], [-1.53, 4.43, 11.33], [-1.53, 2.66, 13.35], [-1.53, 4.43, 15.38], [0.0, 3.54, 16.49], [-1.53, 2.65, 17.76], [-1.53, -0.86, 19.05], [-0.01, 3.53, 20.11], [-1.47, 2.92, 22.2], [-3.55, -0.21, 34.39], [-2.01, 2.45, 34.39], [-0.48, 2.45, 32.27], [-2.78, 1.12, 32.27], [-2.78, -1.54, 32.28], [-0.48, -0.21, 32.3], [-3.54, -0.21, 30.21], [-2.01, 2.45, 30.21], [-0.48, 2.45, 28.16], [-2.78, 1.12, 28.16], [-2.76, -1.52, 28.15], [-0.47, -0.2, 27.96], [-3.53, -0.19, 26.1], [-2.04, 2.44, 26.11], [-0.45, 2.44, 24.1], [-2.71, 1.13, 23.86], [-2.81, -1.6, 23.89], [-0.54, -0.22, 24.57]], "largest_force_eV_per_A": 0.012}, "notes_on_the_results": {"warnings": ["Alone, the slab of Ti₃SiC₂ has rearranged, moving an atom of Si by 1.3 Å. Its bare levels are that slab's, and the work is measured against it."]}, "run_times": ["structure search with the learned potential PET-MAD and D3 (54 atoms): 167 s on 16 vCPUs (AMD EPYC).", "r²SCAN+rVV10 relaxation of a slab in our DFT code, 5 runs (18 to 54 atoms): 27 to 184 s each on 16 vCPUs (AMD EPYC, Intel Xeon).", "r²SCAN+rVV10 single point of a slab in our DFT code, 5 runs (18 to 54 atoms): 51 to 189 s each on 16 vCPUs (Intel Xeon)."]}